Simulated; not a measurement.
{"formula": "CdTeO3", "space_group": "P2_1/c", "property": "orbital make-up of the electronic states", "method": {"name": "r²SCAN, with Löwdin's projections of the states", "program": "our DFT code", "known_error": "In our tests on 61 crystals, our DFT code and VASP agreed within 0.05 eV on a centre and 1 point on a share nine times in ten, but another choice of orbitals often changes a share by 10 to 60% of itself, and typically moves a centre by 0.1 eV, or by 0.3 for an early metal's d and 0.7 for a metal's p."}, "notes": ["Our DFT code projects the states on free atoms' orbitals, made orthogonal by Löwdin's method, and our own script averages over energy, so counts and shares are approximate.", "A shell's centre is the mean energy of the middle 80% of its filled states, over all its element's atoms, and its marks are the means around their 10% and 90% points. Its count includes its share of the bonds, so a formally empty shell has one too.", "What a shell has below the lowest energy that is counted, as in the 2s bands of N, O and F, is left out, so its count can be short.", "In our tests against measurement (in arXiv:1505.05245 and arXiv:2007.11150), r²SCAN put the d states of Zn and Cd 1.6 to 3.2 eV too high.", "Energies are from the valence-band top, and states are counted down to −12 eV, or −17 for Cd 4d and Te 5s. A shell may have gaps between its marks, so its centre is a mean and needn't be a level. Weight in a distant band can pull a mark far out, and the centre too.", "The shares of the highest filled and the lowest empty state are means over any states that are degenerate with them. Those within 0.3 eV can differ, since a flatter band nearby can outweigh that state.", "The rest of the states lies in shells that aren't named, such as most elements' outer s, or in no orbital, as between the atoms. Most metals' empty p shells aren't projected on, so their neighbours' counts and shares take in part of that weight.", "These states are calculated without spin–orbit coupling, which would split Te 5p.", "The remaining notes are on the crystal's structure and ground state.", "The gap in r²SCAN is typically 20 to 30% too narrow, by our tests."], "structure": {"cell": {"a": 7.836, "b": 11.329, "c": 7.474, "beta": 113.82}, "sites": [["Cd", "4e", 0.0044, 0.2335, 0.479], ["Cd", "4e", 0.2692, 0.0071, 0.807], ["Te", "4e", 0.1653, 0.5008, 0.7609], ["Te", "4e", 0.4964, 0.744, 0.3747], ["O", "4e", 0.0047, 0.63, 0.7593], ["O", "4e", 0.0487, 0.5893, 0.3865], ["O", "4e", 0.1912, 0.0747, 0.4946], ["O", "4e", 0.299, 0.1817, 0.1623], ["O", "4e", 0.3006, 0.6693, 0.1662], ["O", "4e", 0.4898, 0.6256, 0.5535]], "relaxed_in": "r²SCAN", "starting_structure": "a calculated one from the Materials Project"}, "values": {"filled_shells": {"Cd 4d": {"electrons_per_atom": 9.9, "centre_eV": -6.48, "lower_mark_eV": -6.9, "upper_mark_eV": -4.8}, "Te 5s": {"electrons_per_atom": 1.3, "centre_eV": -8.13, "lower_mark_eV": -10.1, "upper_mark_eV": -1.0}, "Te 5p": {"electrons_per_atom": 1.9, "centre_eV": -4.04, "lower_mark_eV": -6.4, "upper_mark_eV": -1.2}, "O 2p": {"electrons_per_atom": 5.1, "centre_eV": -2.54, "lower_mark_eV": -6.0, "upper_mark_eV": -0.7}}, "shares_within_0.3_eV_of_the_valence_band_top_percent": {"O 2p": 73, "Te 5s": 12, "Te 5p": 10, "Cd 4d": 2, "the rest": 3}, "shares_within_0.3_eV_of_the_conduction_band_bottom_percent": {"Te 5p": 43, "O 2p": 23, "Te 5s": 1, "the rest": 33}, "shares_of_the_highest_filled_state_percent": {"O 2p": 71, "Te 5s": 13, "Te 5p": 11, "Cd 4d": 2, "the rest": 3}, "shares_of_the_lowest_empty_state_percent": {"Te 5p": 40, "O 2p": 21, "Te 5s": 1, "the rest": 38}}, "ground_state": {"method": "r²SCAN", "program": "our DFT code", "energy_above_hull_meV_per_atom": 0, "magnetic_order": "none"}, "run_times": {"this_property": ["Our DFT code, r²SCAN single point with density of states (40 atoms, 48 k-points, 320-point k-mesh for the density of states): 94 s on 16 vCPUs (AMD EPYC)."]}}